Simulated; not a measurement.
{"formula": "Ti2FeSb", "space_group": "P2_1/m", "property": "Bader charges", "method": {"name": "r²SCAN, with Bader's analysis of the density", "program": "our DFT code", "known_error": "In our tests on over 100 crystals, our DFT code's and VASP's mean charges of an element differed by 0.01 e in the median, and by about 0.3 e at most, in perchlorates, where our DFT code's match a calculation with all the electrons."}, "notes": ["A Bader charge is not an oxidation state: in a salt it's usually smaller, and in an alloy it also counts how the atoms share the space.", "Our own script averages the atoms' charges, and gives any maximum of the density on a bond between two like atoms of a non-metal or metalloid to those atoms.", "Electrons between the atoms, as in an electride, count as an atom's unless the density has a maximum there.", "The values leave out spin–orbit coupling.", "The remaining notes are on the crystal's structure and ground state.", "r²SCAN puts the magnetic metals Cr, Fe and Co too low in energy beside many of their compounds, so one that has been made can seem unstable, most of all where that element is among its competing phases.", "r²SCAN can give a metal moments that are too large, or that the real one lacks, and can choose the wrong order."], "caution": "The crystal's structure or ground state is in some doubt; see the notes after the results.", "values": {"mean_charges_e": {"Ti": 1.04, "Fe": -0.76, "Sb": -1.32}, "mean_basin_volumes_Å3": {"Ti": 11.8, "Fe": 16.5, "Sb": 26.1}}, "structure": {"cell": {"a": 5.563, "b": 4.338, "c": 6.477, "beta": 122.09}, "sites": [["Ti", "2e", 0.2137, 0.25, 0.3777], ["Ti", "2e", 0.7467, 0.25, 0.9002], ["Fe", "2e", 0.1349, 0.25, 0.8261], ["Sb", "2e", 0.6606, 0.25, 0.3011]], "relaxed_in": "r²SCAN", "starting_structure": "a guess, made by putting other elements into a structure that a learned potential had relaxed, and scaling its cell"}, "ground_state": {"method": "r²SCAN", "program": "our DFT code", "energy_above_hull_meV_per_atom": 137, "magnetic_order": "antiferromagnetic"}, "notes_on_the_results": {"notes": ["The remaining notes are on the crystal's structure and ground state.", "The crystal's relaxation moved far from the starting structure.", "In its magnetic order, a distortion strains the crystal by up to 0.3% and shifts atoms by up to 0.03 Å, which is averaged out in the structure that is given."]}, "run_times": {"this_property": ["Our DFT code, r²SCAN single point with Bader charges (16 atoms, 378 k-points, spin-polarised): 2.1 min on 16 vCPUs (AMD EPYC)."]}}